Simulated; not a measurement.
{"formula": "Hf3ZrRh4", "space_group": "R-3m", "property": "relaxed structure and formation energy", "method": {"name": "r²SCAN", "program": "dft", "known_error": "On alloys and other crystals with few anions or none in our tests, it missed measured formation enthalpies by 0.05 eV per atom and volumes by 1.5% on average. Its competing phases and elements may have used any of our builds. Put on one zero, their energies agreed within 0.13 meV per atom in nine of ten, but about one magnetic run in fifty ended in another state."}, "notes": ["A learned potential took the relaxation's first steps, and DFT finished it. No distortion of lower symmetry was looked for, except any that an order of spins or orbitals brings, so the crystal may be unstable against one.", "The values with spin–orbit coupling rest on a further run, with no atom moved. All the others leave it out.", "The hull is built from a list of measured and predicted phases of these elements, in the same method. Most of those were relaxed by a learned potential and then loosely by DFT, which in a few left the potential's cell as it was.", "In our tests the cohesive energies of 22 transition metals missed by 0.4 eV per atom on average, and a compound carries its elements' errors in proportion.", "The states at the Fermi level are averaged over about 0.1 eV.", "A label such as Hf1 counts that element's sites, in the structure's order.", "The formation energy is relative to hcp Hf, ω-Zr (lower in r²SCAN than its usual form) and fcc Rh.", "Our list of phases has no other structure of this formula, so none was compared."], "values": {"formation_energy_eV_per_atom": -0.865, "energy_above_hull_meV_per_atom": 72, "cohesive_energy_eV_per_atom": 6.68, "band_gap_eV": 0.0, "states_at_fermi_level_per_eV_per_atom": 0.79, "unenhanced_sommerfeld_coefficient_mJ_per_K2_per_mol_of_atoms": 1.87, "density_g_per_cm3": 12.36, "volume_Å3_per_atom": 17.44, "magnetic_order": "none", "formation_energy_with_spin_orbit_eV_per_atom": -0.871, "band_gap_with_spin_orbit_eV": 0.0, "states_at_fermi_level_with_spin_orbit_per_eV_per_atom": 0.79, "dimensions_of_bonding": 3, "is_polar": false, "nearest_neighbours_Å": {"Hf–Rh": 2.65, "Zr–Rh": 2.9}, "neighbours": {"Hf1": "8 Rh (2 at 2.65 and 6 at 2.77 Å) and 6 Hf at 3.29 Å", "Hf2": "8 Rh at 2.71 to 3.15 Å, 3 Zr at 3.25 Å and 3 Hf at 3.29 Å", "Zr": "8 Rh (6 at 2.90 and 2 at 3.00 Å) and 6 Hf at 3.25 Å", "Rh1": "5 Hf (1 at 2.65, 3 at 2.71 and 1 at 3.15 Å), 3 Zr at 2.90 Å and 3 Rh at 3.16 Å", "Rh2": "7 Hf (3 at 2.77, 3 at 2.84 and 1 at 2.87 Å), 1 Zr at 3.00 Å and 6 Rh (3 at 3.16 and 3 at 3.17 Å)"}, "lowest_mixture_of_other_formulas": [{"formula": "HfRh", "space_group": "Cmcm", "share_of_atoms": 0.5, "formation_energy_eV_per_atom": -0.946, "structure_is_by_analogy": true}, {"formula": "HfZrRh2", "space_group": "Cmcm", "share_of_atoms": 0.5, "formation_energy_eV_per_atom": -0.929, "structure_is_from": "OQMD"}], "energy_above_that_mixture_meV_per_atom": 72}, "structure": {"cell": {"a": 4.55, "c": 23.348}, "sites": [["Hf", "3a", 0, 0, 0], ["Hf", "6c", 0, 0, 0.2485], ["Zr", "3b", 0, 0, 0.5], ["Rh", "6c", 0, 0, 0.1137], ["Rh", "6c", 0, 0, 0.3714]], "relaxed_in": "r²SCAN", "before_relaxation": {"source": "a calculated one from the Alexandria database", "space_group": "R-3m", "cell": {"a": 4.589, "c": 23.21}, "sites": [["Hf", "3a", 0, 0, 0], ["Hf", "6c", 0, 0, 0.2482], ["Zr", "3b", 0, 0, 0.5], ["Rh", "6c", 0, 0, 0.1159], ["Rh", "6c", 0, 0, 0.3714]]}}, "notes_on_the_results": {"notes": ["No lower state came from starting with parallel or opposed spins."]}, "run_times": {"relaxation_and_ground_state": ["The learned potential PET-MAD, first guess at the structure, which DFT may not use (8 atoms): 11 s on 4 vCPUs (AMD EPYC).", "r²SCAN single point, 14 runs (8 atoms): from 10 s (64 k-points, spin-polarised) to 24 s (256 k-points, spin-polarised, light settings) on 4 vCPUs (AMD EPYC), summing to 3.9 min.", "r²SCAN relaxation (8 atoms, 256 k-points, 7 steps): 27 s on 4 vCPUs (AMD EPYC).", "r²SCAN relaxation (8 atoms, 784 k-points, 5 steps): 15 s on 16 vCPUs (AMD EPYC).", "r²SCAN single point with band energies (8 atoms, 392 k-points, bands at 180 k-points): 8 s on 16 vCPUs (AMD EPYC).", "r²SCAN single point with density of states (8 atoms, 196 k-points, 1,568-point k-mesh for the density of states): 23 s on 4 vCPUs (AMD EPYC).", "r²SCAN+SOC single point with density of states (8 atoms, 196 k-points, 1,568-point k-mesh for the density of states): 32 s on 16 vCPUs (AMD EPYC).", "Together these used 34 vCPU-minutes."]}}